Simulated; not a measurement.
{"formula": "La2CuCoO6", "space_group": "R-3", "property": "magnetic ground state among collinear orders", "method": {"name": "r²SCAN+U (U = 2.3 eV on Co)", "program": "dft", "known_error": "On oxides and halides with a U in our tests, it told rightly whether a magnet has a net moment or is an antiferromagnet in 158 of 184, missed measured ordered moments by 0.3 μB on average, and gave an order to 10 of 11 that really have none. Its competing phases and elements may have used one too. Put on one zero, their energies agreed within 0.13 meV per atom in nine of ten, but about one magnetic run in fifty ended in another state."}, "notes": ["The moments are spins alone, and a site's is that within a sphere whose radius is about 0.4 of its atom's shortest bond.", "r²SCAN binds monovalent Cu in oxides too weakly against divalent Cu and the metal, by about 0.1 eV for each Cu atom in our test against measurement. So it makes Cu₂O unstable against CuO and Cu, though the real one is stable."], "caution": "Some of these results are doubtful; see the notes after them.", "values": {"magnetic_order": "ferrimagnetic", "kind_of_order_is_decided_in_this_method": true, "net_moment_μB_per_formula_unit": 2.0, "magnetisation_T": 0.2, "site_moments_μB": {"Cu": -0.86, "Co": 2.79}, "list_of_orders": [{"order": "parallel spins on Co with Cu opposed", "energy_meV_per_magnetic_atom": 0}, {"order": "spins opposed in 1/6 of the Co–Co pairs at 5.43 Å", "energy_meV_per_magnetic_atom": 100}, {"order": "spins opposed in 2/3 of the Co–Co pairs at 5.43 Å", "energy_meV_per_magnetic_atom": 141}, {"order": "spins opposed in 1/6 of the Co–Co pairs at 5.43 Å (0.8 μB on only half of the Cu)", "energy_meV_per_magnetic_atom": 157}, {"order": "spins opposed in all of the Co–Co pairs at 5.43 Å", "energy_meV_per_magnetic_atom": 179}]}, "structure": {"cell": {"a": 5.54, "c": 13.146}, "sites": [["La", "6c", 0, 0, 0.2498], ["Cu", "3a", 0, 0, 0], ["Co", "3b", 0, 0, 0.5], ["O", "18f", -0.0001, 0.4405, 0.2491]], "relaxed_in": "r²SCAN+U (U = 2.3 eV on Co)", "starting_structure": "a calculated one from the Alexandria database"}, "ground_state": {"method": "r²SCAN+U", "program": "dft", "energy_above_hull_meV_per_atom": 3}, "notes_on_the_results": {"notes": ["By their coarse meshes of k-points, the list's energies can be several meV off.", "Spins are opposed in all of the Co–Cu pairs at 3.88 Å and in none of the Co–Co pairs at 5.43 Å. The pairs that O bridges at over 140° are Co–O–Cu at 3.88 Å (161°), all opposed.", "This is the lowest state found from 13 collinear starts. The list's distances and energies, per Cu or Co atom, are from rougher runs with fewer k-points, on the structure relaxed from parallel spins. With the two compared states relaxed and with the full k-points, the best other state of short period whose large spins aren't parallel lies 107 meV per Cu or Co atom higher. An order that turns over less often, as with two layers up and two down, lies closer to parallel spins, at +90 meV per Cu or Co atom with the full k-points, but isn't counted as the best other state. The list leaves out further states, from +184 up. In the list, the states at +141 and +157 are metals.", "The electrons with a U may settle in several states, and this is the lowest that a search found in this cell.", "The crystal has moments on Cu, which has no U, and in our tests on such compounds the gap in r²SCAN+U was typically a third of HSE06's."]}}